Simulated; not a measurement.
{"formula": "AuIn", "space_group": "P6_3/mmc", "property": "relaxed structure and formation energy", "method": {"name": "r²SCAN", "program": "our DFT code", "known_error": "On alloys and other crystals with few anions or none in our tests, it missed measured formation enthalpies by 0.05 eV per atom and volumes by 1.5% on average. Its competing phases and elements may have used any of our builds. Put on one zero, their energies agreed within 0.13 meV per atom in nine of ten, but about one magnetic run in fifty ended in another state."}, "notes": ["A learned potential took the relaxation's first steps, and DFT finished it. No distortion of lower symmetry was looked for, except any that an order of spins or orbitals brings, so the crystal may be unstable against one.", "The values with spin–orbit coupling rest on a further run, with no atom moved. All the others leave it out. In our tests on six compounds, our DFT code and VASP differed by 0.01 eV per atom on average in the coupling's effect on the formation energy.", "The hull is built from a list of measured and predicted phases of these elements, in the same method. Most of those were relaxed by a learned potential and then loosely by DFT, which in a few left the potential's cell as it was.", "In our tests the cohesive energies of 22 transition metals missed by 0.4 eV per atom on average, and a compound carries its elements' errors in proportion.", "The states at the Fermi level are averaged over about 0.1 eV.", "The formation energy is relative to fcc Au and tetragonal In."], "structure": {"cell": {"a": 4.28, "c": 5.634}, "sites": [["Au", "2a", 0, 0, 0], ["In", "2c", "1/3", "2/3", 0.25]], "relaxed_in": "r²SCAN", "before_relaxation": {"source": "a calculated one, made by putting other elements into a structure from the Materials Project or the Crystallography Open Database and relaxing it with the learned potential PET-OMat", "space_group": "P6_3/mmc", "cell": {"a": 4.396, "c": 5.604}, "sites": [["Au", "2a", 0, 0, 0], ["In", "2c", "1/3", "2/3", 0.25]]}}, "values": {"formation_energy_eV_per_atom": -0.28, "energy_above_hull_meV_per_atom": 0, "cohesive_energy_eV_per_atom": 3.19, "band_gap_eV": 0.0, "states_at_fermi_level_per_eV_per_atom": 0.41, "unenhanced_sommerfeld_coefficient_mJ_per_K2_per_mol_of_atoms": 0.96, "density_g_per_cm3": 11.59, "volume_Å3_per_atom": 22.34, "magnetic_order": "none", "formation_energy_with_spin_orbit_eV_per_atom": -0.292, "band_gap_with_spin_orbit_eV": 0.0, "states_at_fermi_level_with_spin_orbit_per_eV_per_atom": 0.42, "dimensions_of_bonding": 3, "is_polar": false, "nearest_neighbours_Å": {"Au–Au": 2.82, "Au–In": 2.84}, "neighbours": {"Au": "2 Au at 2.82 Å and 6 In at 2.84 Å", "In": "6 Au at 2.84 Å"}, "shortest_distances_of_other_pairs_Å": {"In–In": 3.75}, "lowest_mixture_of_other_formulas": [{"formula": "Au3In4", "space_group": "C2/m", "share_of_atoms": 0.583, "formation_energy_eV_per_atom": -0.29, "structure_is_from": "Alexandria"}, {"formula": "Au3In2", "space_group": "P-3m1", "share_of_atoms": 0.417, "formation_energy_eV_per_atom": -0.217, "structure_is_from": "the Materials Project"}], "energy_above_that_mixture_meV_per_atom": -20}, "measured": ["Measured on AuIn (phase not stated): band gap 0 eV (a metal, no gap).", "Measured on AuIn (phase not stated): formation enthalpy -10.8 kcal/mol (298.15 K)."], "notes_on_the_results": {"notes": ["Another structure of this formula, one from our own calculations in space group Cmcm, is level with the crystal, and has nearly the same volume.", "No lower state came from starting with parallel spins."]}, "run_times": {"relaxation_and_ground_state": ["Our DFT code, r²SCAN single point, 4 runs (4 atoms): from 3 s to 6 s (both of those: 448 k-points, spin-polarised, light settings) on 4 vCPUs (AMD EPYC), summing to 16 s.", "Our DFT code, r²SCAN relaxation (4 atoms, 567 k-points, 4 steps): 5 s on 4 vCPUs (AMD EPYC 9R45).", "Our DFT code, r²SCAN relaxation (4 atoms, 3,072 k-points, 6 steps): 7 s on 16 vCPUs (AMD EPYC).", "Our DFT code, r²SCAN single point with band energies (4 atoms, 567 k-points, bands at 201 k-points): 25 s on 4 vCPUs (AMD EPYC 7R43).", "Our DFT code, r²SCAN single point with density of states (4 atoms, 1,960 k-points): 10 s on 4 vCPUs (Intel Xeon 6975P-C).", "Our DFT code, r²SCAN+SOC single point with density of states (4 atoms, 1,960 k-points): 13 s on 16 vCPUs (AMD EPYC).", "Together these used 9.1 vCPU-minutes."]}}